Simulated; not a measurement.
{"subject": "A step of wet etching: the Si–Cl bond of SiCl(OH)₂–Cl, attacked in water by F⁻, with 3 further water molecules", "context": "The molecule can be a dissolved product of etching. The etchant is met in ammonium fluoride and buffered HF. Clusters and etchants are crossed systematically, so this needn't be a workable etch, and one step's rate isn't a film's etch rate.", "cluster_smiles": "O[Si:1](O)(Cl)[Cl:2]", "etchant_smiles": "[F-:3]", "numbered_atoms": "1 is the centre, 2 leaves it, and 3 or an atom like it attacks. Protons on N, O, S and halogens are free to move, so the names are of the starting forms.", "total_charge": -1, "method": {"search": "A learned potential (OrbMol-v2), with a correction for the solvent that we fitted to DFT, searched at random for the complexes, intermediates and saddles, with protons passing directly or by way of the other molecules. It kept only paths on which the named etchant breaks the named bond, though a water may bind the centre too, and which leave the cluster's other bonds whole. So an attack by another of the molecules, on another bond or on a capping group may be faster. Most of that search ran on a quicker network that we taught to copy the potential, which then refined the lowest. All structures are closed shells, so no path by way of radicals, or of the solid's own electrons and holes, was searched.", "structures_and_vibrations": "B3LYP-D4 in PySCF, in a C-PCM continuum of water with SMD's radii (but at least 2 Å for metals), then converged the lowest candidates, followed each saddle downhill to both its ends by relaxations in short steps, and gave the vibrations, by differences of its forces. Its basis is def2-SVP on H to F, and def2-TZVP on heavier atoms without the main groups' f functions, with diffuse functions on N, chalcogens and halogens. Every structure, vibration and energy here is from DFT or beyond. ", "energies": "Final energies are single points by PySCF, in the def2-TZVPD basis with density fitting, in SMD's continuum of water at 25 °C, with SMD18's radii for Br and I and at least 2 Å for each metal. Elements past Kr have def2's scalar-relativistic core potentials, and there is no other relativity, no spin–orbit coupling and no counterpoise correction. The second continuum is C-PCM, with 1.2 times the van der Waals radii (1.32 Å for H, and at least 2.4 Å for metals) and no surface tensions. The values in a vacuum are on the same structures. There most ions with two or more negative charges don't bind their last electrons, which only the basis holds in. CCSD(T) is a composite estimate of its basis limit in a vacuum, with ωB97M-V's solvation energy added: Hartree–Fock in quadruple zeta, MP2's correlation extrapolated from triple and quadruple zeta (both by PySCF), and Psi4's DLPNO-CCSD(T) less its local MP2 in triple zeta, with its normal cut-offs, but for a tight one on pairs and looser ones on triples. The bases are jun-cc-pV(n+d)Z for H, B to F and Al to Cl, cc-pwCVnZ for the d block, and aug-cc-pwCVnZ less its highest diffuse shell for the heavier p block, with core potentials from Cu on. The d block's outer cores and the heavier p block's d shells are correlated, and other cores are frozen. On 14 small reactions of ours, the local approximation was 0.014 eV (0.6% of their mean size) from canonical CCSD(T) on average, and at most 0.04 eV (3%), and bound every complex a little too weakly.", "charges_and_bond_orders": "Charges, Wiberg's bond orders (both in intrinsic atomic orbitals) and frontier levels are ωB97M-V's in SMD. Atoms are numbered by their lines in that point's own structure, and angles are in degrees.", "free_energies": "A free energy adds to each method's energy the zero-point and thermal terms of a rigid rotor and harmonic oscillator, with Grimme's free-rotor entropy for soft modes, at 1 mol/L. Each state is the lowest arrangement that was found for it, with no symmetry number or entropy of conformers, so values are for one bond. Changes of conformer and of hydrogen bonds, the moves of protons away from an intermediate's centre or within the reactants' and products' complexes, and a metal's uptake of water are all taken to be fast.", "barriers_and_rates": "The barrier is the largest rise in free energy along the path, from the separate reactants, their complex, or any intermediate that is reached before that rise's top. B3LYP-D4, with estimated thermal terms, judges which minima off the path are so reached. But where such a minimum seemed deep enough to raise the barrier, and its way in lay within about 30 kJ/mol of that top, ωB97M-V at 25 °C settles it for all methods. Every method's barrier is along the path that is lowest by ωB97M-V, which needn't be its own lowest. Rates are Eyring's, with no tunnelling or recrossing. The continuum is that of pure water at 25 °C at every temperature, which is a rough stand-in for a hot or concentrated bath, and its own entropy is counted in the energy. Bringing molecules together costs a gas's entropy here, so a barrier from the separate reactants probably grows too fast with temperature, by roughly 15 kJ/mol in 100 K, and these rates give no reliable activation energy."}, "known_errors": "These calculations missed their check against measurements, in every method. On 31 measured rates of molecules in water, ωB97M-V's barriers are 13 kJ/mol (17%) off on average, which is over a hundredfold in rate. It orders 49 of 53 clearly different pairs of molecules' rates rightly, but its differences are about as far off as the measured ones are large. Against 19 etch rates of Si, Ge and their compounds, each taken as one site's barrier, it's 27 kJ/mol (30%) off, and orders only 16 of 21 clear pairs rightly, so it doesn't predict selectivities. Its 22 activation energies are 30 kJ/mol (51%) too low on average. No molecule tested an oxidation, fluoride's attack on Si, or any bond of Si or Ge but Si–O, and nothing tested HfO₂, ZrO₂, a low-k film or any III–V compound but AlN. In our own tests, three new searches in place of the one, with an earlier and less thorough way of following them up, moved 102 barriers by 4 kJ/mol (6%) on average, 13 of them by over 10, and by at most 26. Converging and vibrating the structures again in a triple-zeta basis on every atom moved 21 smaller cases' barriers by 1.2 kJ/mol (1.4%) on average, and by at most 4. The forces leave out the grid's response. Adding it, on a finer grid, moved 34 structures' free energies by 0.3 kJ/mol on average (0.4% of a typical barrier), and by at most 3.", "separate_reactants": {"about": "The zero of every level is the cluster alone at 1 mol/L, and the etchant together with its waters at 1 mol/L, each in the continuum.", "cluster": {"centre": "Si2", "centre's_charge": 1.62, "centre's_neighbours": [{"atoms": "Si2–Cl5", "group": "Cl, which leaves", "length_ang": 2.059, "bond_order": 0.86, "charge": -0.35, "hydrogen_bonds_accepted": 0}, {"atoms": "Si2–O1", "group": "OH", "length_ang": 1.615, "bond_order": 0.78, "charge": -0.9, "hydrogen_bonds_accepted": 0, "angle_from_the_leaving_atom": 111}, {"atoms": "Si2–O3", "group": "OH", "length_ang": 1.616, "bond_order": 0.78, "charge": -0.9, "hydrogen_bonds_accepted": 0, "angle_from_the_leaving_atom": 111}, {"atoms": "Si2–Cl4", "group": "Cl", "length_ang": 2.059, "bond_order": 0.86, "charge": -0.35, "hydrogen_bonds_accepted": 0, "angle_from_the_leaving_atom": 107}], "highest_filled_eV": -11.418, "lowest_empty_eV": 0.507}, "etchant_with_its_waters": {"molecules": "F⁻ + 3 H₂O", "highest_filled_eV": -11.043, "imaginary_modes_counted_as_real_per_cm": ["44i"]}}, "mechanism": "associative: the centre takes a new group, and the bond breaks afterwards", "lowest_path_found": [{"point": "the reactants' complex", "molecules": "SiH₂O₂Cl₂ + F⁻ + 3 H₂O", "free_energy_at_25_C_kJ_per_mol": {"ωB97M-V": 2.6, "PBE0-D3(BJ)": -3.6, "r²SCAN-D4": -8.3, "LC-ωPBE-D3(BJ)": 6.1, "CCSD(T)": 6.2, "ωB97M-V in C-PCM": -6.9}, "energy_without_thermal_terms_by_ωB97M-V_kJ_per_mol": -68.4, "centre": "Si2", "centre's_charge": 1.6, "centre's_neighbours": [{"atoms": "Si2–Cl5", "group": "Cl, which leaves", "length_ang": 2.086, "bond_order": 0.8, "charge": -0.39, "hydrogen_bonds_accepted": 0}, {"atoms": "Si2–O1", "group": "OH", "length_ang": 1.601, "bond_order": 0.83, "charge": -0.95, "hydrogen_bonds_accepted": 0, "angle_from_the_leaving_atom": 110}, {"atoms": "Si2–O3", "group": "OH", "length_ang": 1.61, "bond_order": 0.81, "charge": -0.94, "hydrogen_bonds_accepted": 0, "angle_from_the_leaving_atom": 109}, {"atoms": "Si2–Cl4", "group": "Cl", "length_ang": 2.066, "bond_order": 0.85, "charge": -0.37, "hydrogen_bonds_accepted": 0, "angle_from_the_leaving_atom": 106}], "imaginary_modes_counted_as_real_per_cm": ["55i"]}, {"point": "saddle 1", "what": "Between the two ends of its descents, Si2–F6 forms.", "unstable_mode_per_cm": "194i", "that_mode_mostly_changes": ["Si2–F6"], "free_energy_at_25_C_kJ_per_mol": {"ωB97M-V": 28.3, "PBE0-D3(BJ)": 33.7, "r²SCAN-D4": 24.4, "LC-ωPBE-D3(BJ)": 38.6, "CCSD(T)": 35.3, "ωB97M-V in C-PCM": 19.9}, "energy_without_thermal_terms_by_ωB97M-V_kJ_per_mol": -48.1, "centre": "Si2", "centre's_charge": 1.6, "centre's_neighbours": [{"atoms": "Si2–Cl5", "group": "Cl, which leaves", "length_ang": 2.084, "bond_order": 0.81, "charge": -0.38, "hydrogen_bonds_accepted": 0}, {"atoms": "Si2–O1", "group": "OH", "length_ang": 1.637, "bond_order": 0.76, "charge": -0.91, "hydrogen_bonds_accepted": 0, "angle_from_the_leaving_atom": 115}, {"atoms": "Si2–O3", "group": "OH", "length_ang": 1.613, "bond_order": 0.81, "charge": -0.92, "hydrogen_bonds_accepted": 0, "angle_from_the_leaving_atom": 114}, {"atoms": "Si2–Cl4", "group": "Cl", "length_ang": 2.121, "bond_order": 0.76, "charge": -0.43, "hydrogen_bonds_accepted": 0, "angle_from_the_leaving_atom": 101}, {"atoms": "Si2–F6", "group": "F", "length_ang": 2.362, "bond_order": 0.16, "charge": -0.68, "hydrogen_bonds_accepted": 2, "angle_from_the_leaving_atom": 83}]}, {"point": "intermediate 1", "what": "an adduct", "molecules": "SiH₂O₂Cl₂F⁻ + 3 H₂O", "free_energy_at_25_C_kJ_per_mol": {"ωB97M-V": -30.5, "PBE0-D3(BJ)": -23.7, "r²SCAN-D4": -30.1, "LC-ωPBE-D3(BJ)": -16.1, "CCSD(T)": -28.3, "ωB97M-V in C-PCM": -50.0}, "energy_without_thermal_terms_by_ωB97M-V_kJ_per_mol": -103.2, "centre": "Si2", "centre's_charge": 1.71, "centre's_neighbours": [{"atoms": "Si2–Cl5", "group": "Cl, which leaves", "length_ang": 2.346, "bond_order": 0.53, "charge": -0.59, "hydrogen_bonds_accepted": 0}, {"atoms": "Si2–O1", "group": "OH", "length_ang": 1.63, "bond_order": 0.78, "charge": -0.93, "hydrogen_bonds_accepted": 0, "angle_from_the_leaving_atom": 90}, {"atoms": "Si2–O3", "group": "OH", "length_ang": 1.663, "bond_order": 0.7, "charge": -0.88, "hydrogen_bonds_accepted": 1, "angle_from_the_leaving_atom": 89}, {"atoms": "Si2–Cl4", "group": "Cl", "length_ang": 2.255, "bond_order": 0.61, "charge": -0.54, "hydrogen_bonds_accepted": 0, "angle_from_the_leaving_atom": 175}, {"atoms": "Si2–F6", "group": "F", "length_ang": 1.626, "bond_order": 0.59, "charge": -0.59, "hydrogen_bonds_accepted": 0, "angle_from_the_leaving_atom": 87}]}, {"point": "saddle 2", "what": "Between the two ends of its descents, Si2–Cl5 breaks.", "unstable_mode_per_cm": "118i", "that_mode_mostly_changes": ["Si2–Cl5"], "free_energy_at_25_C_kJ_per_mol": {"ωB97M-V": -25.9, "PBE0-D3(BJ)": -18.9, "r²SCAN-D4": -25.5, "LC-ωPBE-D3(BJ)": -10.2, "CCSD(T)": -22.8, "ωB97M-V in C-PCM": -47.2}, "energy_without_thermal_terms_by_ωB97M-V_kJ_per_mol": -99.6, "centre": "Si2", "centre's_charge": 1.74, "centre's_neighbours": [{"atoms": "Si2–Cl5", "group": "Cl, which leaves", "length_ang": 2.571, "bond_order": 0.37, "charge": -0.7, "hydrogen_bonds_accepted": 0}, {"atoms": "Si2–O1", "group": "OH", "length_ang": 1.619, "bond_order": 0.79, "charge": -0.93, "hydrogen_bonds_accepted": 0, "angle_from_the_leaving_atom": 86}, {"atoms": "Si2–O3", "group": "OH", "length_ang": 1.652, "bond_order": 0.72, "charge": -0.88, "hydrogen_bonds_accepted": 1, "angle_from_the_leaving_atom": 83}, {"atoms": "Si2–Cl4", "group": "Cl", "length_ang": 2.174, "bond_order": 0.69, "charge": -0.48, "hydrogen_bonds_accepted": 0, "angle_from_the_leaving_atom": 174}, {"atoms": "Si2–F6", "group": "F", "length_ang": 1.616, "bond_order": 0.6, "charge": -0.58, "hydrogen_bonds_accepted": 0, "angle_from_the_leaving_atom": 83}]}, {"point": "the products' complex", "molecules": "SiH₂O₂ClF + Cl⁻ + 3 H₂O", "free_energy_at_25_C_kJ_per_mol": {"ωB97M-V": -73.6, "PBE0-D3(BJ)": -75.9, "r²SCAN-D4": -82.1, "LC-ωPBE-D3(BJ)": -62.2, "CCSD(T)": -75.3, "ωB97M-V in C-PCM": -90.5}, "energy_without_thermal_terms_by_ωB97M-V_kJ_per_mol": -144.3, "centre": "Si2", "centre's_charge": 1.84, "centre's_neighbours": [{"atoms": "Si2–Cl5", "group": "Cl, which leaves", "length_ang": 4.096, "bond_order": 0, "charge": -0.74, "hydrogen_bonds_accepted": 3}, {"atoms": "Si2–O1", "group": "OH", "length_ang": 1.61, "bond_order": 0.8, "charge": -0.93, "hydrogen_bonds_accepted": 0}, {"atoms": "Si2–O3", "group": "OH", "length_ang": 1.601, "bond_order": 0.83, "charge": -0.95, "hydrogen_bonds_accepted": 0}, {"atoms": "Si2–Cl4", "group": "Cl", "length_ang": 2.069, "bond_order": 0.83, "charge": -0.39, "hydrogen_bonds_accepted": 0}, {"atoms": "Si2–F6", "group": "F", "length_ang": 1.604, "bond_order": 0.62, "charge": -0.59, "hydrogen_bonds_accepted": 0}], "imaginary_modes_counted_as_real_per_cm": ["28i"]}], "barrier": {"at_25_C_kJ_per_mol": {"ωB97M-V": 28.3, "PBE0-D3(BJ)": 37.4, "r²SCAN-D4": 32.7, "LC-ωPBE-D3(BJ)": 38.6, "CCSD(T)": 35.3, "ωB97M-V in C-PCM": 26.8}, "range_over_the_methods_kJ_per_mol": 11.8, "that_range_as_percent_of_ωB97M-V's_barrier": 42, "by_ωB97M-V_it_runs": "from the separate reactants to saddle 1", "its_parts_by_ωB97M-V_kJ_per_mol": {"energy_in_a_vacuum": -144.8, "the_continuum": 96.7, "zero_point_energy": 15.1, "thermal_enthalpy": -5.2, "minus_T_times_entropy": 66.6}, "the_same_rise_by_the_structures'_B3LYP-D4_kJ_per_mol": 40.0}, "rates": [{"celsius": 25, "barrier_by_ωB97M-V_kJ_per_mol": 28.3, "log10_of_the_rate_per_second_with_1_mol_per_L_of_etchant": {"ωB97M-V": 7.8, "PBE0-D3(BJ)": 6.2, "r²SCAN-D4": 7.1, "LC-ωPBE-D3(BJ)": 6.0, "CCSD(T)": 6.6, "ωB97M-V in C-PCM": 8.1}, "log10_of_the_dilute_rate_constant_from_the_separate_reactants_by_ωB97M-V_L_per_mol_s": 7.8}, {"celsius": 80, "barrier_by_ωB97M-V_kJ_per_mol": 40.1, "log10_of_the_rate_per_second_with_1_mol_per_L_of_etchant": {"ωB97M-V": 6.9, "PBE0-D3(BJ)": 6.1, "r²SCAN-D4": 7.5, "LC-ωPBE-D3(BJ)": 5.4, "CCSD(T)": 5.9, "ωB97M-V in C-PCM": 8.2}}], "net_reaction": {"about": "That bond's reaction with the neutral reagent, between separate molecules in the continuum with no explicit water, each at 1 mol/L but for water, which is pure. Against eight measured equilibria, ωB97M-V's net reactions are 28 kJ/mol (109%) too favourable for the four in which HF replaces a borate's OH, and 6 (47%) off on average for the rest. Against the NBS tables (Wagman et al., J. Phys. Chem. Ref. Data 11, Suppl. 2, 1982), ωB97M-V in SMD hydrates a lone HF 14 kJ/mol (43%) too weakly, and a water 4 kJ/mol (16%) too strongly, which by itself makes the side with HF too high.", "smiles": "F + O[Si](O)(Cl)Cl >> Cl + O[Si](O)(F)Cl", "free_energy_at_25_C_kJ_per_mol": {"ωB97M-V": -44.6, "PBE0-D3(BJ)": -37.6, "r²SCAN-D4": -46.5, "LC-ωPBE-D3(BJ)": -41.6, "CCSD(T)": -45.1, "ωB97M-V in C-PCM": -48.2}, "energy_without_thermal_terms_by_ωB97M-V_kJ_per_mol": -39.8}, "other_saddles_or_held_points": {"about": "These are the structures' own B3LYP-D4 energies, with no thermal terms, above the reactants' complex. None is on the paths above.", "list": [{"between": ["the reactants' complex", "the products' complex"], "is_a_saddle": true, "energy_kJ_per_mol": 59.7, "changing_bonds_ang": ["Si–F 2.49"]}]}, "starts_in_the_search": 9877, "series": ["Si–Cl, with OH or Cl on the centre, in which what changes is the number of Cl groups on the centre", "SiCl(OH)₂–Cl with each etchant"], "structures_ang": {"the separate cluster": ["O -0.003 -1.435 -0.585", "Si -0.034 0.026 0.104", "O 0.515 1.027 -1.039", "Cl 1.144 0.091 1.791", "Cl -1.937 0.537 0.700", "H -0.291 -2.225 -0.101", "H 0.605 1.978 -0.870"], "the reactants' complex": ["O -0.373 2.084 0.115", "Si -0.493 1.545 1.618", "O -1.209 0.120 1.840", "Cl -1.591 2.930 2.688", "Cl 1.398 1.498 2.495", "F 0.690 0.781 -1.670", "O -0.474 -1.894 0.374", "O 2.052 -1.046 -0.371", "O -1.299 -0.886 -2.062", "H 0.090 1.538 -0.637", "H -0.927 -0.683 1.282", "H -0.875 -1.670 -0.501", "H 0.485 -1.713 0.224", "H 2.570 -0.612 0.323", "H 1.613 -0.307 -0.871", "H -1.114 -1.441 -2.834", "H -0.541 -0.244 -2.011"], "saddle 1": ["O -0.776 2.597 0.156", "Si -0.376 1.494 1.298", "O -1.052 0.032 1.388", "Cl -1.342 2.423 2.942", "Cl 1.609 1.566 1.929", "F 0.596 0.681 -0.696", "O -0.466 -2.210 0.051", "O 2.172 -1.346 -0.294", "O -0.991 -0.693 -2.247", "H -0.380 2.328 -0.695", "H -0.768 -0.758 0.843", "H -0.773 -1.894 -0.829", "H 0.513 -2.126 -0.010", "H 2.662 -1.216 0.531", "H 1.657 -0.504 -0.431", "H -0.414 -0.090 -1.703", "H -1.869 -0.285 -2.231"], "intermediate 1": ["O 0.536 -0.390 -1.839", "Si 1.261 0.953 -1.266", "O 0.504 2.046 -0.268", "Cl 2.144 -0.052 0.549", "Cl 0.455 2.153 -3.113", "F 2.759 1.299 -1.795", "O 0.077 -2.607 -0.390", "O -1.065 1.087 1.827", "O -1.756 -1.513 1.302", "H 0.467 -1.195 -1.258", "H -0.006 2.713 -0.758", "H 0.863 -2.819 0.135", "H -0.575 -2.251 0.268", "H -1.846 1.662 1.829", "H -0.494 1.442 1.108", "H -1.812 -1.952 2.164", "H -1.512 -0.575 1.505"], "saddle 2": ["O 0.747 -0.387 -1.763", "Si 1.347 0.937 -1.050", "O 0.399 2.061 -0.295", "Cl 2.041 0.072 0.819", "Cl 0.609 2.207 -3.161", "F 2.823 1.393 -1.523", "O 0.123 -2.589 -0.426", "O -1.514 1.154 1.523", "O -1.509 -1.589 1.503", "H 0.590 -1.210 -1.213", "H -0.031 2.652 -0.939", "H 0.880 -2.980 0.035", "H -0.471 -2.253 0.295", "H -1.266 1.480 2.402", "H -0.818 1.501 0.921", "H -1.518 -0.599 1.503", "H -2.433 -1.850 1.370"], "the products' complex": ["O 1.485 0.236 -1.767", "Si 1.786 1.373 -0.668", "O 1.808 0.937 0.873", "Cl 0.525 2.988 -0.953", "Cl -1.247 -1.041 -1.990", "F 3.259 1.913 -1.005", "O -0.111 -2.610 0.506", "O -2.285 0.743 0.394", "O -0.217 -0.252 1.933", "H 0.580 -0.180 -1.849", "H -2.017 0.246 -0.414", "H -0.745 -3.294 0.772", "H -0.492 -2.219 -0.315", "H -0.992 0.166 1.484", "H -2.168 1.676 0.160", "H -0.178 -1.154 1.531", "H 1.008 0.473 1.308"]}, "run_times": ["search by a learned potential (OrbMol-v2) plus a model of solvation, 2 runs (10 to 17 atoms): 170 to 1,025 s each on 16 vCPUs (AMD EPYC, Intel Xeon).", "convergence of saddles, with the descents to their ends, by B3LYP-D4 in C-PCM water, in PySCF, 3 runs (17 atoms): 278 to 597 s each on 8 vCPUs (AMD EPYC, Intel Xeon).", "relaxation of the lowest candidates by B3LYP-D4 in C-PCM water, in PySCF, 3 runs (17 atoms): 209 to 503 s each on 8 vCPUs (AMD EPYC, Intel Xeon).", "vibrations by B3LYP-D4 in C-PCM water, in PySCF, 5 runs (17 atoms): 226 to 276 s each on 16 vCPUs (AMD EPYC).", "search by a learned potential (OrbMol-v2) plus a model of solvation, 4 runs (2 to 7 atoms): 9 to 127 s each on 4 vCPUs (AMD EPYC).", "relaxation of the lowest candidates by B3LYP-D4 in C-PCM water, in PySCF, 5 runs (2 to 10 atoms): 12 to 149 s each on 4 vCPUs (AMD EPYC, Intel Xeon).", "vibrations by B3LYP-D4 in C-PCM water, in PySCF, 5 runs (2 to 10 atoms): 7 to 75 s each on 4 vCPUs (AMD EPYC, Intel Xeon).", "def2-TZVPD single points in PySCF, in four functionals in SMD water, and in ωB97M-V also in C-PCM and a vacuum, 10 runs (2 to 17 atoms): 9 to 417 s each on 4 vCPUs (AMD EPYC, Intel Xeon)."]}